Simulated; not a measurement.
{"material": "amorphous SiO₂/largely crystalline HfO₂ with an oxide layer of 50% Ag and 50% Sn", "family": "dipole layers between amorphous silica and largely crystalline hafnia", "design": {"dopant": "Ag", "codopant": "Sn", "share": 50}, "added_cations_1e14_per_cm2": {"Ag": 3.63, "Sn": 3.63}, "method": "Learned potentials made this structure. NEP89 quenched the two films, and PET-MAD relaxed them, and then, with every mass set to 25 u, melted the middle of the stack at 5000 K, held it at 3200 K for 4.5 ps, cooled it to 1400 K in 9 ps and then to 100 K, and relaxed it. r²SCAN at 500 eV (PAW, Γ point, dipole correction) then relaxed it for up to 12 steps, towards 0.12 eV/Å. Atoms tagged 0 stayed where the potentials put them, and those tagged 2 moved as one body. The undoped stacks' and crystalline oxides' values were calculated beforehand in the DFT code, with the same PAW files. A threshold shift is the vacuum step of a blank, which is the same stack with a layer of HfO₂, less this stack's.", "check_against_measurements": "This method missed its check: for six elements, differences between mean shifts were 0.32 V off, where 0.25 was allowed and predicting no change gives 0.44. That supports a large change's direction, and not its size. The other quantities are unchecked. No measured shift was compared for Ag. No measured shift was compared for Sn.", "limits": "There is no silicon channel, gate metal or fixed charge, and the layer was put at the interface by hand. The potentials have no explicit long-range electrostatics. PET-MAD's energies favour large dipoles more than r²SCAN's do, so it probably exaggerates differences between layers. The slab's free faces can set its gap. The melt's height is fixed by an assumed volume for each oxide, which the added thickness mostly repeats.", "note": "This is one small glass. Its step scatters from glass to glass by 0.6 to 1.2 V, depending on the layer, so only the mean of many is a prediction. A state's shares are as the DFT code divides it among the atoms, and another division would give other shares.", "zero_of_the_shifts": "The blank only adds HfO₂ to HfO₂, which should shift nothing, yet its vacuum step lies 0.26 ± 0.05 V from that of the stack with no layer, for an unknown cause. So the zero of these shifts is unsure by about that much, and those from the blank were mostly more negative than the measured ones.", "threshold_shift_of_all_cells_V": {"mean": -0.548, "standard_error": 0.089, "cells": 108, "mean_from_the_stack_with_no_layer": -0.274}, "r2SCAN": {"vacuum_step_hafnia_less_silica_eV": -2.082, "slab_gap_eV": 1.62, "highest_filled_state_shares": {"O": 0.42, "Si": 0.02, "Hf": 0.0, "Ag": 0.56, "Sn": 0.0}, "lowest_empty_state_shares": {"O": 0.49, "Si": 0.04, "Hf": 0.04, "Ag": 0.23, "Sn": 0.21}, "threshold_shift_V": 1.308, "largest_force_left_eV_per_angstrom": 0.378, "dopants": {"Ag": {"effective_coordination_number": 2.86, "oxygen_bond_angstrom": 2.256, "share_of_its_oxygens_on_Si": 0.62, "share_of_its_oxygens_on_Hf": 0.38}, "Sn": {"effective_coordination_number": 4.71, "oxygen_bond_angstrom": 2.007, "share_of_its_oxygens_on_Si": 0.58, "share_of_its_oxygens_on_Hf": 0.47}}, "Si_O_Si_bridges": 41, "oxygens_on_one_Si": 14, "O_O_bonds": 0}, "structure_from_the_learned_potentials": {"cell_angstrom": [10.5, 10.5, 29.0], "elements": "O O O O O O Si O O O O Si O Si O O O O O O Si Si O O O Si O O Si Si O O Si O O O Si Si O O O Si O Si O Si O O O O O Si Si Si O O Si Si O Si O Si O Si O O O Si O O O Si O O O Hf O O O Hf Hf Hf O O O Hf Hf O O O O O O O O O O O Hf O O Hf O Hf O Hf O O Hf Hf O O Hf O O Hf Hf Hf O O O O O Hf Hf Hf O O O O O O Hf O O O Hf Hf O O Hf Hf O O Ag Ag Sn O O O O Sn Sn O O O Ag O Ag O Sn O", "tags": "100011010110110101000100011010111101001101001011100110001101101100100010121122221211212212122221111112212112212121122112222121111212211211122212111111111111111111", "positions_angstrom": [[1.55, 3.838, 14.713], [0.661, 9.747, 8.196], [6.392, 0.08, 5.931], [7.056, 6.276, 7.82], [1.067, 0.059, 13.432], [6.535, 4.287, 9.475], [3.548, 4.322, 8.442], [3.25, 0.005, 12.276], [1.014, 5.761, 5.573], [1.881, 8.726, 10.245], [9.695, 8.061, 14.578], [2.032, 4.522, 5.872], [4.63, 6.488, 11.626], [7.471, 8.875, 9.724], [0.21, 8.219, 6.078], [8.743, 1.962, 9.463], [8.786, 9.761, 6.92], [3.372, 5.328, 9.697], [6.623, 9.384, 8.345], [3.448, 2.837, 9.09], [7.683, 5.137, 8.751], [6.239, 6.715, 11.911], [4.848, 4.446, 7.473], [6.923, 8.059, 5.995], [3.56, 4.6, 5.22], [9.829, 6.821, 9.397], [4.723, 3.849, 11.35], [0.083, 6.417, 7.984], [1.636, 10.105, 9.478], [8.781, 2.547, 7.945], [8.911, 1.448, 12.165], [2.596, 4.879, 12.374], [2.103, 6.88, 16.317], [6.41, 7.143, 13.436], [0.452, 0.403, 5.817], [4.055, 3.429, 14.075], [10.4, 6.648, 6.374], [6.131, 1.59, 6.498], [1.987, 2.376, 12.553], [10.117, 8.852, 11.739], [1.228, 3.154, 5.423], [2.59, 3.612, 13.457], [7.602, 1.926, 7.057], [0.953, 1.858, 6.384], [0.405, 6.726, 10.602], [5.069, 4.354, 5.866], [8.738, 5.704, 9.807], [6.759, 7.79, 10.744], [6.79, 2.346, 11.137], [2.431, 1.623, 6.993], [10.278, 2.245, 7.438], [1.878, 0.84, 12.126], [8.027, 1.357, 10.778], [3.51, 1.493, 8.185], [5.62, 2.829, 5.546], [5.017, 1.381, 7.651], [8.357, 1.789, 13.717], [6.291, 3.88, 11.025], [8.871, 6.285, 5.888], [3.76, 5.161, 11.272], [1.141, 0.66, 10.665], [7.275, 6.494, 6.229], [8.914, 8.2, 9.279], [0.992, 8.011, 11.4], [2.263, 4.556, 7.484], [8.531, 4.134, 7.813], [7.658, 10.289, 10.548], [10.399, 9.663, 6.75], [6.222, 5.468, 5.474], [3.064, 0.186, 8.995], [1.91, 7.817, 12.709], [7.186, 9.444, 6.81], [7.703, 9.144, 19.512], [4.072, 10.231, 23.768], [4.043, 9.376, 20.089], [9.477, 8.019, 19.649], [9.308, 2.584, 21.766], [7.568, 7.791, 23.722], [7.574, 10.234, 23.771], [5.82, 3.832, 23.35], [6.041, 2.653, 19.594], [7.571, 1.173, 22.245], [2.233, 6.958, 18.044], [7.594, 1.459, 20.16], [4.07, 2.538, 23.718], [0.662, 0.09, 18.084], [4.074, 6.418, 22.245], [9.321, 0.054, 21.957], [5.719, 6.837, 18.037], [4.069, 4.981, 23.776], [9.174, 0.973, 18.165], [2.314, 2.578, 21.765], [0.575, 4.978, 23.78], [9.316, 7.832, 21.765], [5.823, 0.055, 21.953], [10.396, 3.546, 17.51], [0.632, 0.81, 16.234], [7.767, 8.972, 16.573], [2.136, 2.739, 19.679], [9.288, 6.366, 18.376], [7.834, 3.783, 19.126], [5.824, 9.083, 23.343], [5.817, 2.581, 21.762], [0.627, 5.326, 18.429], [7.57, 4.983, 23.78], [9.357, 2.506, 19.533], [2.408, 1.525, 18.142], [0.565, 2.536, 23.721], [9.318, 3.833, 23.355], [5.768, 8.115, 19.648], [5.823, 5.302, 21.96], [2.444, 9.532, 18.116], [7.571, 6.421, 22.25], [4.033, 6.738, 20.015], [8.416, 0.253, 14.322], [2.325, 9.08, 23.343], [0.575, 6.415, 22.248], [7.428, 10.342, 17.934], [3.442, 5.916, 16.217], [2.33, 7.827, 21.758], [7.564, 2.54, 23.723], [4.078, 7.789, 23.716], [9.323, 5.306, 21.968], [2.295, 8.221, 19.712], [4.071, 1.169, 22.243], [9.181, 7.502, 16.334], [0.664, 6.67, 20.087], [0.594, 1.36, 19.982], [0.377, 3.911, 19.914], [0.58, 7.786, 23.715], [5.464, 4.335, 18.583], [2.323, 5.3, 21.958], [9.322, 9.084, 23.348], [2.55, 4.427, 18.645], [0.565, 9.254, 19.965], [0.573, 10.227, 23.774], [7.312, 5.562, 18.296], [4.042, 0.23, 18.551], [2.133, 8.19, 15.45], [2.319, 0.052, 21.954], [0.57, 1.168, 22.248], [2.321, 3.832, 23.35], [5.548, 9.44, 18.094], [5.824, 7.83, 21.758], [4.974, 1.394, 14.115], [6.172, 8.751, 14.945], [2.815, 9.21, 13.828], [6.948, 2.507, 13.914], [4.11, 1.752, 20.051], [5.88, 1.378, 18.07], [6.909, 5.176, 11.828], [0.383, 2.687, 15.764], [4.035, 5.695, 18.169], [0.599, 6.205, 16.417], [7.839, 5.931, 16.376], [10.074, 8.779, 17.745], [7.43, 4.357, 14.964], [9.424, 2.75, 14.475], [4.992, 5.478, 14.343], [4.295, 9.944, 14.852], [9.772, 9.637, 13.47], [7.407, 6.663, 20.068]]}, "structure_after_r2SCAN": {"cell_angstrom": [10.5, 10.5, 29.0], "elements": "O O O O O O Si O O O O Si O Si O O O O O O Si Si O O O Si O O Si Si O O Si O O O Si Si O O O Si O Si O Si O O O O O Si Si Si O O Si Si O Si O Si O Si O O O Si O O O Si O O O Hf O O O Hf Hf Hf O O O Hf Hf O O O O O O O O O O O Hf O O Hf O Hf O Hf O O Hf Hf O O Hf O O Hf Hf Hf O O O O O Hf Hf Hf O O O O O O Hf O O O Hf Hf O O Hf Hf O O Ag Ag Sn O O O O Sn Sn O O O Ag O Ag O Sn O", "tags": "100011010110110101000100011010111101001101001011100110001101101100100010121122221211212212122221111112212112212121122112222121111212211211122212111111111111111111", "positions_angstrom": [[1.423, 3.918, 14.556], [0.661, 9.747, 8.196], [6.392, 0.08, 5.931], [7.056, 6.276, 7.82], [0.966, 0.235, 13.312], [6.511, 4.363, 9.512], [3.548, 4.322, 8.442], [3.257, 0.117, 12.42], [1.014, 5.761, 5.573], [1.924, 8.749, 10.229], [9.464, 8.153, 14.143], [2.032, 4.522, 5.872], [4.593, 6.573, 11.547], [7.467, 8.882, 9.692], [0.21, 8.219, 6.078], [8.744, 1.96, 9.462], [8.786, 9.761, 6.92], [3.36, 5.357, 9.662], [6.623, 9.384, 8.345], [3.448, 2.837, 9.09], [7.683, 5.137, 8.751], [6.181, 6.821, 11.88], [4.848, 4.446, 7.473], [6.923, 8.059, 5.995], [3.56, 4.6, 5.22], [9.821, 6.83, 9.393], [4.703, 3.924, 11.358], [0.083, 6.417, 7.984], [1.637, 10.118, 9.463], [8.781, 2.547, 7.945], [8.811, 1.291, 12.16], [2.563, 5.018, 12.328], [1.704, 6.94, 15.964], [6.271, 7.422, 13.366], [0.452, 0.403, 5.817], [3.989, 3.626, 14.102], [10.4, 6.648, 6.374], [6.131, 1.59, 6.498], [2.048, 2.503, 12.441], [10.128, 9.066, 11.562], [1.228, 3.154, 5.423], [2.57, 3.74, 13.395], [7.602, 1.926, 7.057], [0.953, 1.858, 6.384], [0.364, 6.806, 10.626], [5.069, 4.354, 5.866], [8.743, 5.701, 9.807], [6.752, 7.808, 10.695], [6.818, 2.436, 11.13], [2.431, 1.623, 6.993], [10.278, 2.245, 7.438], [1.899, 0.96, 12.081], [7.964, 1.36, 10.732], [3.51, 1.493, 8.185], [5.62, 2.829, 5.546], [5.017, 1.381, 7.651], [8.187, 1.828, 13.665], [6.276, 3.962, 11.059], [8.871, 6.285, 5.888], [3.734, 5.231, 11.232], [1.202, 0.727, 10.621], [7.275, 6.494, 6.229], [8.898, 8.201, 9.244], [0.958, 8.117, 11.374], [2.263, 4.556, 7.484], [8.531, 4.134, 7.813], [7.587, 10.304, 10.51], [10.399, 9.663, 6.75], [6.222, 5.468, 5.474], [3.064, 0.186, 8.995], [1.845, 7.975, 12.709], [7.186, 9.444, 6.81], [7.374, 9.238, 18.977], [3.754, 10.33, 23.262], [3.748, 9.457, 19.448], [9.118, 8.104, 19.153], [8.99, 2.683, 21.26], [7.25, 7.89, 23.216], [7.256, 10.332, 23.264], [5.502, 3.931, 22.844], [5.716, 2.655, 19.029], [7.253, 1.272, 21.739], [1.851, 6.998, 17.66], [7.284, 1.558, 19.681], [3.752, 2.637, 23.211], [0.289, 0.157, 17.63], [3.756, 6.517, 21.738], [9.003, 0.153, 21.45], [5.376, 6.905, 17.558], [3.751, 5.08, 23.27], [8.839, 1.044, 17.69], [1.996, 2.677, 21.259], [0.257, 5.077, 23.274], [8.998, 7.931, 21.258], [5.505, 0.154, 21.447], [10.064, 3.566, 17.16], [0.301, 0.84, 15.773], [7.343, 8.881, 16.019], [1.854, 2.773, 19.146], [8.956, 6.45, 17.911], [7.502, 3.852, 18.624], [5.506, 9.182, 22.836], [5.499, 2.68, 21.256], [0.273, 5.392, 18.05], [7.252, 5.082, 23.274], [9.038, 2.604, 19.022], [2.056, 1.632, 17.557], [0.247, 2.635, 23.214], [9.0, 3.932, 22.848], [5.457, 8.241, 19.124], [5.505, 5.401, 21.454], [2.056, 9.607, 17.63], [7.253, 6.52, 21.744], [3.71, 6.81, 19.545], [8.376, 0.385, 14.419], [2.007, 9.179, 22.837], [0.257, 6.514, 21.741], [7.167, 10.35, 17.297], [3.092, 6.076, 15.816], [2.013, 7.926, 21.252], [7.246, 2.638, 23.217], [3.76, 7.888, 23.21], [9.005, 5.405, 21.462], [1.984, 8.342, 19.231], [3.753, 1.268, 21.736], [8.83, 7.537, 15.833], [0.309, 6.761, 19.64], [0.287, 1.431, 19.472], [0.087, 3.983, 19.508], [0.262, 7.885, 23.208], [5.132, 4.396, 18.111], [2.005, 5.399, 21.451], [9.004, 9.183, 22.842], [2.222, 4.495, 18.174], [0.218, 9.327, 19.467], [0.255, 10.326, 23.267], [6.98, 5.624, 17.836], [3.714, 0.26, 17.718], [1.673, 8.37, 15.311], [2.001, 0.151, 21.448], [0.252, 1.267, 21.741], [2.003, 3.93, 22.844], [5.292, 9.497, 17.532], [5.506, 7.929, 21.252], [4.829, 1.463, 14.402], [5.348, 8.871, 14.619], [2.596, 9.422, 13.919], [6.725, 2.414, 13.783], [3.797, 1.79, 19.455], [5.655, 1.438, 17.468], [6.854, 5.272, 11.895], [0.173, 2.75, 15.445], [3.708, 5.758, 17.74], [0.246, 6.216, 15.994], [7.522, 5.947, 15.938], [9.635, 8.892, 17.251], [7.015, 4.355, 14.659], [9.214, 2.978, 14.174], [4.749, 5.817, 14.244], [3.721, 10.293, 15.42], [9.633, 9.87, 13.257], [7.099, 6.76, 19.585]]}, "run_times": ["melt and quench of 2 cells with the learned potential PET-MAD, 64 runs (162 atoms): 2,588 to 4,811 s each on 4 vCPUs (AMD EPYC, Intel Xeon).", "r²SCAN relaxation, 127 runs (162 atoms): 123 to 1,212 s each on 16 vCPUs (AMD EPYC, Intel Xeon).", "HSE06 single point, 3 runs (162 atoms): 427 to 565 s each on 16 vCPUs (AMD EPYC)."]}